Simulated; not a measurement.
{"formula": "Ti3Fe2Sn3", "space_group": "P-62m", "property": "Bader charges", "method": {"name": "r²SCAN, with Bader's analysis of the density", "program": "our DFT code", "known_error": "In our tests on over 100 crystals, our DFT code's and VASP's mean charges of an element differed by 0.01 e in the median, and by about 0.3 e at most, in perchlorates, where our DFT code's match a calculation with all the electrons."}, "notes": ["A Bader charge is not an oxidation state: in a salt it's usually smaller, and in an alloy it also counts how the atoms share the space.", "Our own script averages the atoms' charges, and gives any maximum of the density on a bond between two like atoms of a non-metal or metalloid to those atoms.", "Electrons between the atoms, as in an electride, count as an atom's unless the density has a maximum there.", "The values leave out spin–orbit coupling.", "The remaining notes are on the crystal's structure and ground state.", "r²SCAN puts the magnetic metals Cr, Fe and Co too low in energy beside many of their compounds, so one that has been made can seem unstable, most of all where that element is among its competing phases.", "r²SCAN can give a metal moments that are too large, or that the real one lacks, and can choose the wrong order."], "values": {"mean_charges_e": {"Ti": 1.18, "Fe": -0.87, "Sn": -0.6}, "mean_basin_volumes_Å3": {"Ti": 11.3, "Fe": 16.6, "Sn": 23.5}}, "structure": {"cell": {"a": 7.111, "c": 3.138}, "sites": [["Ti", "3f", 0.4027, 0, 0], ["Fe", "2d", "1/3", "2/3", 0.5], ["Sn", "3g", 0.7432, 0, 0.5]], "relaxed_in": "r²SCAN", "starting_structure": "a calculated one from the Alexandria database"}, "ground_state": {"method": "r²SCAN", "program": "our DFT code", "energy_above_hull_meV_per_atom": 95, "magnetic_order": "antiferromagnetic"}, "run_times": {"this_property": ["Our DFT code, r²SCAN single point with Bader charges (8 atoms, 784 k-points, spin-polarised): 46 s on 16 vCPUs (Intel Xeon)."]}}